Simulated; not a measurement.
{"formula": "Ag3(NO3)2(N3)", "space_group": "Cmc2_1", "property": "barrier to an ion's migration", "of": {"ion": "Ag", "charge": 1, "mechanism": "vacancy", "path": "the easiest that leads in all three directions"}, "method": {"name": "r²SCAN in a supercell, on paths from nudged elastic bands in the learned potential PET-MAD", "program": "The DFT code, with UPET 0.3.1 and ASE 3.30 for the paths", "known_error": ""}, "notes": ["The barrier is the least energy, above the lowest form of one isolated vacancy, at which the hops that were found join into one network in three directions. The energy to make the vacancy, its binding to other defects, and zero-point motion are left out.", "The supercell has 84 atoms and repeats every 9.3 Å, with the crystal's lattice held. The vacancy is made by removing Ag⁺, against a uniform background charge, so no polaron goes with it.", "The potential's own figures come from structures that the learned potential PET-MAD relaxed and DFT didn't. The potential was trained on r²SCAN, and has no notion of charge.", "An element's sites are numbered in the order in which the structure lists them.", "The search follows a limited number of forms and hops, and can miss a lower path.", "Fixed settings of the search for hops, unless a run says otherwise: BFGS relaxes the defect's forms to 0.015 eV/Å or for 150 steps, whichever comes first. Each hop is first relaxed halfway along, in up to 5 of the roomiest ways past the atoms in between. Only hops that may bear on a barrier, and a few more, get a band, by one of those ways. Another way gets one only if its middle lies below that band's top, so a lower way can be missed. A band starts with 5 to 9 images between its ends, and has springs of 1 eV/Å² and the improved tangent. FIRE moves it to 0.3 eV/Å or for 25 steps, and then, with its top image climbing and looser limits for the others, to 0.04 eV/Å or for 80 steps. A band that passes a resting place is split there. A top image that hasn't settled is then moved on its own, by BFGS. A hop is given up if its ends relax to other places, if over 0.12 eV/Å is left on its top image, or if an atom jumps over 2.2 Å between images. In a larger cell BFGS relaxes each form and saddle to 0.01 eV/Å or for 110 steps, with a saddle kept from moving along its unstable mode, or along its band if none is found. It counts as lost there if its fastest atom's distance to one of its 4 nearest neighbours changes by over 0.3 Å. Any band still running 120 minutes into the search is stopped, and so is any relaxation at 180 minutes.", "Fixed settings of the denser bands in PET-MAD: up to 12 hops that still have no saddle, and may decide the easiest path or the barrier that was asked for, get such bands from two starts, and keep the lower. Those have 7 to 35 images between their ends, whatever number the run has set, and springs of 5 eV/Å². FIRE moves them whole for up to 250 steps, and only then do their top images climb, by BFGS. They are given up 220 minutes into the search, and in this potential the search's other two limits on time are 180 minutes longer than usual.", "Fixed settings of DFT's correction of a hop: it takes up to 10 quasi-Newton steps, which start from the potential's force constants and move no atom over 0.2 Å. They end once the next is predicted to change the energy by under 0.02 eV, or 0.06 after the last that is allowed, and that change is added. A saddle whose first forces reach 0.15 eV/Å (rms) is also tested by a step off it, if any step is left.", "The remaining notes are on the crystal's structure and ground state.", "r²SCAN makes azides too stable beside N₂. So an azide can seem stable though the real one would release energy by giving off N₂.", "r²SCAN puts Cu's and Ag's filled d levels too high, so such a compound's gap is typically 0.8 to 1.5 eV too narrow, and can close."], "caution": "Some of these results are doubtful; see the notes after them.", "structure": {"cell": {"a": 13.205, "b": 5.857, "c": 9.278}, "sites": [["Ag", "4a", 0, 0.0774, 0], ["Ag", "8b", 0.1374, 0.4087, 0.4387], ["N", "4a", 0, 0.2939, 0.5876], ["N", "4a", 0, 0.3234, 0.713], ["N", "4a", 0, 0.3585, 0.8378], ["N", "8b", 0.1979, 0.1288, 0.1697], ["O", "8b", 0.1122, 0.1676, 0.2238], ["O", "8b", 0.2016, 0.0614, 0.0399], ["O", "8b", 0.2235, 0.3416, 0.7399]], "relaxed_in": "r²SCAN", "starting_structure": "a measured one from the Crystallography Open Database"}, "values": {"barrier_in_all_three_directions_eV": 0.85, "hops_calculated_in_DFT": [{"between": "Ag1 and Ag2", "length_Å": 4.86, "saddle_above_the_lowest_form_eV": 0.85}], "energy_above_the_lowest_form_eV": {"Ag1": 0.0, "Ag2": 0.01}, "neighbours_of_the_moving_ion": {"at_the_limiting_saddle": "3 O at 2.15 to 2.34 Å and 5 N at 2.71 to 3.07 Å", "nearest_other_atom_there": "Ag at 3.03 Å", "nearest_O_when_it_is_on_its_lattice_site": "3 at 2.33 to 2.61 Å"}, "by_the_learned_potential_alone": {"barrier_in_all_three_directions_without_size_correction_eV": 0.75, "energies_along_the_limiting_hop_without_size_correction_eV": [0.0, 0.14, 0.31, 0.46, 0.68, 0.75, 0.71, 0.59, 0.38, 0.16, 0.03], "limiting_hop_bows_by_Å": 0.6}}, "ground_state": {"method": "r²SCAN", "program": "dft", "energy_above_hull_meV_per_atom": 168, "magnetic_order": "none"}, "notes_on_the_results": {"notes": ["As the potential relaxes it in this supercell, without DFT, the vacancy is lowest at Ag1. It is 0.03 eV higher at Ag2.", "The path passes a resting place that DFT didn't calculate, and that the potential, on a structure that it alone relaxed, puts within 0.19 eV of the lowest form. If DFT had it lower than that form, the barrier would be higher by the difference. The path also needs 2 other kinds of hop, with lower saddles, which this calculation left to the potential.", "The barrier isn't corrected for the strain between the defect and its periodic copies, which is often worth 0.1 eV. The potential's correction, from a cell of 252 atoms (14.4 Å), wasn't applied, since not every form and saddle could be followed into that cell.", "On the potential's vacancy and saddle, r²SCAN found forces of 0.29 eV/Å (rms). Relaxing them in r²SCAN moved atoms by up to 0.15 Å. That took 1 step for the vacancy and 2 steps for the saddle.", "Of 14 candidate hops, the potential has a finished band for 9. With no correction for the cell's size, it has the limiting hop's top at 0.75 eV. The lowest hops that this calculation left to the potential are one from Ag1 to Ag2, of 3.42 Å, with its top at 0.26 eV; one from Ag1 to Ag2, of 3.56 Å, at 0.38 eV; one from Ag1 to Ag2, of 4.82 Å, at 0.42 eV. Those with no finished band include one from Ag1 to Ag1, of 4.73 Å in the bc plane, whose roughly relaxed middle lies at 1.14 eV.", "The easiest path, which crosses the crystal along b, takes 0.35 eV with a size correction, by a calculation that rests partly on structures which only the potential relaxed.", "In the supercell the potential has 0.38 eV for the saddle that limits its own easiest path, and on the same structures, with no atom moved, a second potential, PET-OMat, has 0.35 eV."]}, "run_times": {"this_property": ["The learned potential PET-MAD, relaxations and nudged elastic bands for a vacancy's hops, then single points of the smaller cell in PET-OMat (83 atoms, at least 9 paths, minima and saddles relaxed again with 251 atoms): 34 min on 16 vCPUs (Intel Xeon).", "The learned potential PET-MAD, finite-difference Hessian to precondition DFT's steps, 3 runs (83 atoms): 1.7 to 1.8 min each on 4 vCPUs (AMD EPYC), summing to 5.2 min.", "r²SCAN single point, 8 runs (83 atoms, 1 k-point, charged cell): 24 to 34 s each on 4 vCPUs (Intel Xeon), summing to 4.0 min.", "Together these used 9.7 vCPU-hours."]}}